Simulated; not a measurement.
{"formula": "Nb2Cr", "space_group": "I4/mmm", "property": "plasma frequency and Fermi velocity", "method": {"name": "r²SCAN", "program": "The DFT code and BoltzTraP2 26.3.1", "known_error": "In our tests on 28 metals, its plasma frequencies missed the measured ones by 13% in the median and were mostly too high, most of all in the magnets Fe and FeSn, at 1.7 and 2.6 times the measured."}, "notes": ["BoltzTraP2 interpolated the bands from 387 irreducible k-points. The sums over the Fermi surface are at 300 K, without spin–orbit coupling. The plasma frequency is Drude's, unscreened. All electrons are taken to have one mean free path λ, which isn't calculated. Correlations that make electrons heavier are left out.", "These are the figures of the magnetic order that is given, and can change much with that order.", "The remaining notes are on the crystal's structure and ground state.", "r²SCAN puts the magnetic metals Cr, Fe and Co too low in energy beside many of their compounds, so one that has been made can seem unstable, most of all where that element is among its competing phases."], "caution": "The crystal's structure or ground state is in some doubt; see the notes after the results.", "structure": {"cell": {"a": 3.13, "c": 9.735}, "sites": [["Nb", "4e", 0, 0, 0.3443], ["Cr", "2a", 0, 0, 0]], "relaxed_in": "r²SCAN", "starting_structure": "a guess, made by putting other elements into a known structure and scaling its cell"}, "values": {"plasma_frequency_eV": 6.4, "rms_fermi_velocity_1e5_m_per_s": 5.16, "resistivity_times_mean_free_path_1e-16_ohm_m2": 6.7, "lowest_plasma_frequency_eV": 5.14, "highest_plasma_frequency_eV": 6.94, "resistivity_times_mean_free_path_along_best_axis_1e-16_ohm_m2": 5.65, "resistivity_times_mean_free_path_along_worst_axis_1e-16_ohm_m2": 10.6, "spin_polarisation_of_current_percent": -5}, "ground_state": {"method": "r²SCAN", "program": "dft", "energy_above_hull_meV_per_atom": 141, "magnetic_order": "ferromagnetic"}, "notes_on_the_results": {"notes": ["The plasma frequency is 6.94 eV in the ab plane and 5.14 along c, with a root mean square of 6.40.", "The resistivity times λ is 5.65 × 10⁻¹⁶ Ω m² in the ab plane and 10.6 along c, with a harmonic mean of 6.70.", "The mean plasma frequency is 4.41 eV for the majority spin and 4.64 eV for the minority spin, which add in squares. In these sums the two spins have 0.30 and 0.63 states per eV and atom, with root-mean-square velocities of 6.26 and 4.54 × 10⁵ m/s. With one relaxation time, the current's spin polarisation is 5%, in favour of the minority spin.", "The remaining notes are on the crystal's structure and ground state.", "DFT often gives a metal weak moments that the real one lacks, so this one's may not be real."]}, "run_times": {"this_property": ["r²SCAN single point with band energies, 2 runs (3 atoms, 4,608 k-points, spin-polarised): 23 s (bands at 161 k-points) and 28 s (bands at 320 k-points) on 4 vCPUs (AMD EPYC).", "r²SCAN single point with band energies (3 atoms, 4,608 k-points, bands at 387 k-points, spin-polarised): 11 s on 16 vCPUs (AMD EPYC).", "BoltzTraP2, band interpolation and Boltzmann transport, 2 runs (3 atoms, 12 bands): 14 s (387 irreducible k-points) and 16 s (161 irreducible k-points) on 4 vCPUs (AMD EPYC).", "Together these used 8.3 vCPU-minutes."]}}